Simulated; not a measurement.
{"formula": "Ca6HfO8", "space_group": "Fm-3m", "property": "point defect", "of": {"defect": "Ca vacancy"}, "method": {"name": "r²SCAN supercell at one k-point, searched from several starting structures in PBEsol, corrected for its size, and set against HSE06's band edges", "program": "VASP 6.6.1, with our DFT code for the band edges and the permittivity, and pydefect 0.10.1 for the correction", "known_error": "This sort of defect wasn't checked systematically, but donors' levels deeper than 0.1 eV were 0.4 eV from measured ones on average, and anion vacancies' 0.6 eV, and localised holes were up to 0.8 eV too deep; formation energies were 0.5 eV off for Schottky and Frenkel pairs, nearly all in halides, and a like calculation of neutral oxygen vacancies was 0.8 eV off."}, "notes": ["At a charge of 0 or above, the vacancy's holes can bond the anions around it in many ways. So further starting structures brought those anions together, or moved one towards the empty site. The most promising new structures, if any, were also relaxed in r²SCAN, and count where it finds them clearly lower. A still lower one isn't ruled out.", "The remaining notes are on the crystal's structure and ground state.", "The gap in r²SCAN is typically 20 to 30% too narrow, by our tests."], "caution": "Some of these results are doubtful; see the notes after them.", "values": {"host_band_gap_eV": 5.85, "stable_charges": null, "transition_levels": [{"charges": "+1/0", "above_valence_band_eV": null, "below_conduction_band_eV": null}, {"charges": "0/-1", "above_valence_band_eV": null, "below_conduction_band_eV": null}, {"charges": "-1/-2", "above_valence_band_eV": 1.63, "below_conduction_band_eV": 4.22, "kind": "hole localised at the defect"}], "formation_energy_with_fermi_level_at_valence_band_top_eV": {"+1": 3.75, "0": null, "-1": 4.75, "-2": 6.38}, "formation_energy_with_fermi_level_in_mid_gap_eV": 0.54, "growth_for_these_energies": {"favours_the_defect": "most", "chemical_potentials_from_elements_at_0_K_eV": {"Ca": -5.34}, "in_equilibrium_with": ["the phases into which the crystal would decompose, in its place", "O₂ gas at 1000 K and 1 bar", "solid CaO from the Materials Project"]}, "opposite_growth": {"chemical_potentials_from_elements_at_0_K_eV": {"Ca": -0.52}, "in_equilibrium_with": ["the phases into which the crystal would decompose, in its place", "elemental Hf", "solid CaO from the Materials Project", "solid CaHfO₃ from the Materials Project"], "adds_to_formation_energy_eV": 4.81}, "unpaired_electrons": {"+1": 1, "0": 0, "-1": 1, "-2": 0}, "capture_of_a_carrier": {"charge_before": -1, "captures": "electron", "zero_phonon_line_eV": 4.22, "relaxation_energy_eV": 1.16, "mean_phonon_energy_meV": 49, "huang_rhys_factor": 23.8, "classical_barrier_to_nonradiative_capture_eV": 2.0, "emission_peak_if_radiative_eV": 3.05, "emission_width_at_300_K_eV": 0.65}}, "structure": {"cell": {"a": 9.529}, "sites": [["Ca", "24d", 0, 0.25, 0.25], ["Hf", "4a", 0, 0, 0], ["O", "8c", 0.25, 0.25, 0.25], ["O", "24e", 0.2202, 0, 0]], "relaxed_in": "r²SCAN", "starting_structure": "a calculated one from the Materials Project"}, "ground_state": {"method": "r²SCAN", "program": "our DFT code", "energy_above_hull_meV_per_atom": 12, "magnetic_order": "none"}, "notes_on_the_results": {"notes": ["Charges from +2 to −2 were calculated, in a supercell of 60 atoms whose images lie 9.5 Å apart. There, at one mean-value k-point, away from Γ, VASP relaxed 31 defect structures with PBEsol, and then, with r²SCAN, the best at each charge that the defect held. A relaxation stops, often at its first step in the second functional, once it is predicted to gain under 4 meV more in the first or 8 meV in the second, and that gain is counted. One that runs out of steps may have up to 50 meV left. The size correction (after Kumagai and Oba) uses a static permittivity of 12.4.", "Aligned by the mean electrostatic potential, HSE06's valence-band top lies 0.72 eV below r²SCAN's, and its conduction-band bottom 0.39 eV above r²SCAN's, whose gap is 4.73 eV with the supercell's settings. These values leave out spin–orbit coupling, which narrows the ground state's gap by 0.04 eV. Unless it is said below, a deep level stays put while those edges move, so its depth changes by that edge's shift.", "The charges' crossing (+1/−2) lies 0.88 eV above the valence-band top. At the level (−1/−2) the hole is localised on a single O (one with 3 Ca and 1 Hf neighbours). Its energy is taken from the orbital that it empties, in the distorted cell with that orbital filled, since r²SCAN would spread it out, and moves with the valence-band top from r²SCAN to HSE06.", "At a charge of −2, its 6 nearest O (at first 2.39 Å away) move about 0.15 Å outwards. At a charge of +1, with one unpaired electron and 79% of the atoms' spin on three O, one O atom nearby moves 1.8 Å towards the site, and then has 1 O at 1.44 Å. At a charge of −1 the defect has the localised hole. 73% of its orbital is on one O, with 13% on another O nearby. The first O's bond to Hf, of 2.04 Å, lengthens by 0.14 Å, and its 3 bonds to Ca, of 2.27 to 2.33 Å, lengthen by between 0.04 and 0.11 Å.", "At a charge of 0 it or the atoms near it can rearrange, but the best such structure that was found misses being stable by 0.45 eV where it comes nearest: its 6 nearest O (at first 2.39 Å away) move by up to 0.2 Å outwards and 0.6 Å inwards, and two O have formed a bond of 1.53 Å.", "These energies put the crystal 12 meV per atom above its competing phases of other formulas, which is within the functional's error, so it is taken as level with them, which narrows the chemical potentials' range or fixes them.", "At a charge of −1 the defect can capture an electron from the conduction-band bottom, which frees 4.22 eV. The atoms then move, by 2.4 amu^½ Å in mass-weighted distance, and give 1.16 eV to phonons, so the emission peaks at 3.05 eV. Of that relaxation, 0.42 eV is the correction for the cell's size, mostly for the ions' polarisation beyond it. The motion and its forces are only those within the cell. By the forces that set off that motion, the phonons' mean energy is 49 meV, and so the Huang–Rhys factor is 24. That makes the band 0.56 eV wide at half its height in the cold, and 0.65 eV at 300 K. The two states' parabolas cross 2.0 eV up, which is the classical barrier to capture without light. Any error in HSE06's gap passes into these energies. Stiff modes rule the phonons' mean energy, so the Huang–Rhys factor is a lower bound. In our tests in GaN, this method's emission peaks were 0.15 to 0.9 eV too low.", "These further numbers aren't settled. A state at a charge of +2 isn't counted, since this method can't put a further, loosely held hole on the same footing as the trapped first one. If it is counted, then by r²SCAN's own states, at +2, +1, 0, −1 and −2, without the trapped one, (+2/+1) lies 0.18 eV above the valence-band top.", "The closed shell at a charge of 0 came out unstable beside a stable open one, from whose structure it wasn't started. So a lower form or spin of it may have been missed, and its energy and levels aren't settled. By this method a hole also traps itself in the perfect crystal, by 0.51 eV, so no more than the rest of its depth binds it to the defect.", "These numbers aren't settled, and are only for information. The charges that came out stable are +1, −1 and −2. With the Fermi level at the valence-band top, the formation energy came out at 4.71 eV at a charge of 0. Counted from the valence-band top, the runs put the level (+1/−1) at 0.50 eV.", "O₂ is taken as no richer than at 1000 K and 1 bar, and all else is at 0 K. With the Fermi level less than 2.66 eV below the conduction-band bottom its energy is below zero, so it would form until it had pushed the Fermi level back.", "Only the nearest neighbours are listed, so longer bonds may be left out. HSE06 often makes so wide a gap too narrow, by a few tenths of an eV or, in the widest, by over 2 eV, so levels may lie further from one edge or both than is given, and one just inside the true gap may be missed. The edges' error also passes into the formation energies of charged states, and of those with a shallow or localised carrier."]}, "run_times": {"this_property": ["Our DFT code, r²SCAN single point (15 atoms, 4×4×4 k-mesh): 7 s on 4 vCPUs (AMD EPYC).", "Our DFT code, HSE06 single point (15 atoms, 3×3×3 k-mesh): 24 s on 16 vCPUs (AMD EPYC).", "Our DFT code, r²SCAN single point with band energies (15 atoms, 5×5×5 k-mesh, bands at 4 k-points): 7 s on 4 vCPUs (AMD EPYC).", "Our DFT code, r²SCAN DFPT Γ-point phonons, permittivity and Born charges with their ground state (15 atoms, 4×4×4 k-mesh, further k-points of its own for the field's response): 23 s on 16 vCPUs (AMD EPYC).", "pydefect, finite-size charge corrections, 37 runs: 2 to 11 s each on 4 vCPUs (AMD EPYC), summing to 2.1 min.", "Its runs, timed or not, include those on the perfect crystal, and any on an element, but not those behind its hull of competing phases."]}}